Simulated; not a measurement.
{"material": "amorphous SiO₂/largely crystalline HfO₂ with an oxide layer of 75% Ta and 25% Y", "family": "dipole layers between amorphous silica and largely crystalline hafnia", "design": {"dopant": "Ta", "codopant": "Y", "share": 25}, "added_cations_1e14_per_cm2": {"Ta": 5.44, "Y": 1.81}, "method": "Learned potentials made this structure. NEP89 quenched the two films, and PET-MAD relaxed them, and then, with every mass set to 25 u, melted the middle of the stack at 5000 K, held it at 3200 K for 4.5 ps, cooled it to 1400 K in 9 ps and then to 100 K, and relaxed it. r²SCAN at 500 eV (PAW, Γ point, dipole correction) then relaxed it for up to 12 steps, towards 0.12 eV/Å. Atoms tagged 0 stayed where the potentials put them, and those tagged 2 moved as one body. The undoped stacks' and crystalline oxides' values were calculated beforehand in the DFT code, with the same PAW files. A threshold shift is the vacuum step of a blank, which is the same stack with a layer of HfO₂, less this stack's.", "check_against_measurements": "This method missed its check: for six elements, differences between mean shifts were 0.32 V off, where 0.25 was allowed and predicting no change gives 0.44. That supports a large change's direction, and not its size. The other quantities are unchecked. Measured with Y alone, in other stacks: −0.14 V for 0.1 nm of its oxide, and −0.22 V for 0.7 nm (Zheng et al., IEEE Transactions on Electron Devices, 2022).", "limits": "There is no silicon channel, gate metal or fixed charge, and the layer was put at the interface by hand. The potentials have no explicit long-range electrostatics. PET-MAD's energies favour large dipoles more than r²SCAN's do, so it probably exaggerates differences between layers. The slab's free faces can set its gap. The melt's height is fixed by an assumed volume for each oxide, which the added thickness mostly repeats.", "note": "This is one small glass. Its step scatters from glass to glass by 0.6 to 1.2 V, depending on the layer, so only the mean of many is a prediction. A state's shares are as the DFT code divides it among the atoms, and another division would give other shares.", "zero_of_the_shifts": "The blank only adds HfO₂ to HfO₂, which should shift nothing, yet its vacuum step lies 0.26 ± 0.05 V from that of the stack with no layer, for an unknown cause. So the zero of these shifts is unsure by about that much, and those from the blank were mostly more negative than the measured ones. This layer's mean shift is negative from the blank and positive from the stack with no layer, so the calculation doesn't show which way it moves a threshold.", "threshold_shift_of_all_cells_V": {"mean": -0.207, "standard_error": 0.069, "cells": 126, "mean_from_the_stack_with_no_layer": 0.056}, "r2SCAN": {"vacuum_step_hafnia_less_silica_eV": -0.64, "slab_gap_eV": 3.916, "highest_filled_state_shares": {"O": 0.96, "Si": 0.0, "Hf": 0.04, "Ta": 0.0, "Y": 0.0}, "lowest_empty_state_shares": {"O": 0.36, "Si": 0.01, "Hf": 0.11, "Ta": 0.52, "Y": 0.0}, "threshold_shift_V": -0.127, "largest_force_left_eV_per_angstrom": 0.098, "dopants": {"Ta": {"effective_coordination_number": 4.93, "oxygen_bond_angstrom": 1.934, "share_of_its_oxygens_on_Si": 0.35, "share_of_its_oxygens_on_Hf": 0.42}, "Y": {"effective_coordination_number": 4.55, "oxygen_bond_angstrom": 2.22, "share_of_its_oxygens_on_Si": 0.38, "share_of_its_oxygens_on_Hf": 0.25}}, "Si_O_Si_bridges": 41, "oxygens_on_one_Si": 14, "O_O_bonds": 0}, "structure_from_the_learned_potentials": {"cell_angstrom": [10.5, 10.5, 30.0], "elements": "O Si Si O O Si Si O O Si O O O O O O Si Si O O O O O Si O O O O O Si O O Si Si Si O O O O O Si O Si O O Si O Si O O O O O O Si Si Si O Si O Si O O O O O Si Si Si O O O O O Hf O O O O O Hf O Hf O Hf O O O O Hf O O O O O Hf O Hf Hf O Hf O O Hf Hf O O O O Hf O O Hf O O Hf Hf O Hf Hf O Hf Hf O O O Hf O O O O Hf O Hf O O Hf Hf O O O O O O Ta O O O O O O O Ta Ta O Y O O O Ta O O O Ta Ta Y O O O O", "tags": "10001001011011011111001100001111101001110010110010011001110010110010011122221221212122121122222112222121121211221221121211111121211221122211111111111111111111111111111111", "positions_angstrom": [[1.46, 3.164, 11.058], [0.858, 0.258, 6.817], [0.683, 7.931, 6.469], [0.767, 7.976, 8.1], [0.015, 9.756, 12.187], [5.648, 7.048, 6.724], [1.409, 3.101, 6.882], [3.651, 2.182, 13.122], [6.904, 7.275, 5.672], [3.732, 1.059, 11.94], [2.508, 4.898, 12.843], [8.52, 2.298, 8.345], [1.932, 9.036, 15.472], [5.102, 7.903, 13.015], [2.857, 6.079, 8.189], [6.288, 9.517, 9.735], [1.378, 4.631, 11.746], [6.436, 9.058, 16.995], [8.065, 5.247, 12.063], [1.782, 8.79, 10.477], [10.346, 3.455, 6.624], [1.143, 9.414, 5.935], [2.65, 10.391, 12.318], [9.302, 9.253, 11.238], [4.306, 6.373, 6.068], [8.108, 4.556, 7.123], [7.948, 8.412, 7.756], [8.141, 2.042, 5.872], [5.223, 0.331, 11.82], [7.821, 2.71, 9.748], [0.668, 6.844, 18.963], [1.603, 5.721, 10.539], [5.128, 6.735, 11.865], [8.178, 8.204, 6.136], [6.541, 0.09, 10.926], [1.36, 10.481, 8.34], [1.685, 6.778, 5.942], [3.37, 1.611, 10.413], [7.86, 9.937, 11.741], [3.884, 6.216, 14.968], [8.206, 0.493, 6.425], [6.148, 6.028, 7.872], [9.011, 3.936, 12.284], [6.993, 0.261, 7.52], [10.275, 8.578, 16.441], [1.239, 4.466, 15.882], [1.627, 2.932, 8.469], [8.802, 3.104, 6.948], [9.86, 9.526, 9.744], [5.395, 8.51, 7.453], [6.852, 3.969, 9.374], [8.906, 3.094, 10.89], [4.063, 6.668, 10.622], [9.749, 0.4, 6.94], [2.838, 5.842, 6.595], [2.521, 2.896, 9.86], [8.043, 6.444, 10.974], [6.569, 7.06, 11.169], [6.639, 9.308, 8.189], [1.596, 1.596, 6.249], [1.57, 9.241, 12.045], [2.412, 4.269, 6.31], [5.155, 5.3, 12.635], [6.948, 1.501, 10.308], [9.667, 7.594, 5.946], [8.064, 9.692, 5.43], [3.052, 5.718, 9.763], [0.899, 9.18, 9.19], [7.376, 5.182, 8.44], [8.346, 6.033, 9.437], [9.038, 7.652, 11.402], [3.558, 4.159, 9.783], [4.611, 6.56, 22.758], [4.281, 8.31, 24.569], [3.132, 10.06, 24.143], [7.09, 4.81, 24.523], [6.296, 6.558, 18.781], [9.534, 8.313, 24.566], [7.132, 10.064, 22.563], [8.457, 8.303, 19.922], [0.469, 1.311, 23.037], [3.737, 3.16, 19.0], [5.725, 4.81, 23.044], [7.731, 8.112, 17.274], [3.135, 3.06, 24.141], [1.838, 4.816, 24.519], [0.767, 4.954, 20.828], [7.138, 6.554, 22.561], [4.163, 0.114, 14.648], [4.641, 8.301, 19.176], [4.608, 3.06, 22.75], [4.607, 10.063, 22.758], [9.86, 6.564, 22.753], [1.836, 1.311, 24.509], [9.533, 4.816, 24.57], [2.047, 9.994, 20.438], [9.832, 1.458, 17.146], [8.388, 6.561, 24.146], [5.724, 1.313, 23.048], [9.531, 1.306, 24.565], [8.387, 3.062, 24.151], [5.555, 4.814, 17.252], [1.883, 3.064, 22.557], [2.21, 3.154, 20.481], [4.649, 1.302, 19.087], [7.139, 3.061, 22.565], [3.232, 4.897, 20.718], [9.859, 3.065, 22.761], [0.665, 1.088, 20.903], [7.2, 10.02, 20.443], [9.853, 10.061, 22.748], [7.092, 8.31, 24.515], [10.114, 1.285, 19.171], [1.883, 10.058, 22.556], [1.888, 6.56, 22.556], [7.392, 6.475, 20.511], [9.665, 8.022, 18.295], [4.278, 1.315, 24.569], [4.734, 4.936, 19.274], [3.135, 6.56, 24.144], [3.287, 8.353, 20.718], [0.671, 10.491, 16.4], [2.077, 6.69, 20.492], [0.569, 3.033, 19.22], [0.566, 10.033, 18.588], [8.438, 0.905, 19.948], [0.474, 4.815, 23.042], [7.851, 4.182, 16.551], [1.84, 8.313, 24.513], [5.751, 0.881, 20.734], [0.798, 8.389, 20.964], [8.387, 10.06, 24.145], [7.089, 1.315, 24.524], [10.354, 4.955, 18.952], [3.126, 1.322, 20.538], [4.28, 4.806, 24.564], [0.473, 8.314, 23.038], [5.721, 8.312, 23.045], [6.266, 9.923, 18.438], [5.961, 8.295, 20.816], [5.918, 5.046, 20.865], [4.716, 1.627, 16.849], [6.9, 6.54, 15.283], [8.657, 5.133, 20.001], [7.214, 5.966, 16.987], [9.102, 6.15, 17.652], [3.558, 10.013, 18.851], [9.433, 7.851, 14.067], [6.3, 2.564, 18.541], [10.478, 3.553, 15.444], [3.595, 6.596, 18.929], [10.449, 4.659, 12.465], [6.23, 2.987, 16.748], [9.183, 2.203, 15.272], [0.98, 5.968, 15.19], [7.305, 8.156, 13.886], [2.582, 3.761, 15.259], [8.663, 2.987, 13.543], [7.424, 1.767, 15.839], [0.605, 7.726, 14.77], [10.065, 0.648, 14.784], [1.676, 8.021, 13.121], [2.125, 1.271, 16.136], [3.674, 1.748, 15.187], [3.982, 4.701, 14.038], [4.064, 8.475, 14.985], [4.986, 8.27, 17.06], [1.229, 4.712, 17.435], [6.501, 9.437, 15.421], [5.079, 3.333, 15.008]]}, "structure_after_r2SCAN": {"cell_angstrom": [10.5, 10.5, 30.0], "elements": "O Si Si O O Si Si O O Si O O O O O O Si Si O O O O O Si O O O O O Si O O Si Si Si O O O O O Si O Si O O Si O Si O O O O O O Si Si Si O Si O Si O O O O O Si Si Si O O O O O Hf O O O O O Hf O Hf O Hf O O O O Hf O O O O O Hf O Hf Hf O Hf O O Hf Hf O O O O Hf O O Hf O O Hf Hf O Hf Hf O Hf Hf O O O Hf O O O O Hf O Hf O O Hf Hf O O O O O O Ta O O O O O O O Ta Ta O Y O O O Ta O O O Ta Ta Y O O O O", "tags": "10001001011011011111001100001111101001110010110010011001110010110010011122221221212122121122222112222121121211221221121211111121211221122211111111111111111111111111111111", "positions_angstrom": [[1.435, 3.122, 11.042], [0.858, 0.258, 6.817], [0.683, 7.931, 6.469], [0.767, 7.976, 8.1], [0.031, 9.71, 12.159], [5.648, 7.048, 6.724], [1.409, 3.101, 6.882], [3.655, 2.208, 13.028], [6.904, 7.275, 5.672], [3.731, 1.054, 11.883], [2.495, 4.893, 12.747], [8.52, 2.298, 8.345], [1.958, 9.019, 15.343], [5.238, 7.904, 12.838], [2.857, 6.079, 8.189], [6.32, 9.516, 9.739], [1.329, 4.602, 11.698], [6.434, 9.168, 16.801], [8.043, 5.286, 12.013], [1.801, 8.773, 10.445], [10.346, 3.455, 6.624], [1.143, 9.414, 5.935], [2.637, 10.402, 12.27], [9.296, 9.27, 11.211], [4.306, 6.373, 6.068], [8.108, 4.556, 7.123], [7.948, 8.412, 7.756], [8.141, 2.042, 5.872], [5.214, 0.324, 11.785], [7.82, 2.717, 9.738], [0.656, 6.843, 18.726], [1.518, 5.684, 10.477], [5.146, 6.716, 11.718], [8.178, 8.204, 6.136], [6.545, 0.109, 10.913], [1.36, 10.481, 8.34], [1.685, 6.778, 5.942], [3.374, 1.597, 10.359], [7.88, 9.999, 11.731], [3.9, 6.23, 14.791], [8.206, 0.493, 6.425], [6.148, 6.028, 7.872], [8.97, 3.964, 12.243], [6.993, 0.261, 7.52], [10.283, 8.558, 16.278], [1.249, 4.406, 15.738], [1.627, 2.932, 8.469], [8.802, 3.104, 6.948], [9.86, 9.534, 9.725], [5.395, 8.51, 7.453], [6.852, 3.969, 9.374], [8.913, 3.118, 10.853], [3.958, 6.707, 10.599], [9.749, 0.4, 6.94], [2.838, 5.842, 6.595], [2.512, 2.887, 9.853], [8.018, 6.436, 10.879], [6.496, 6.923, 10.84], [6.639, 9.308, 8.189], [1.596, 1.596, 6.249], [1.591, 9.219, 12.005], [2.412, 4.269, 6.31], [5.163, 5.282, 12.487], [6.931, 1.518, 10.291], [9.667, 7.594, 5.946], [8.064, 9.692, 5.43], [2.991, 5.713, 9.757], [0.899, 9.18, 9.19], [7.376, 5.182, 8.44], [8.431, 5.993, 9.378], [8.912, 7.697, 11.362], [3.528, 4.166, 9.807], [4.542, 6.588, 22.512], [4.212, 8.337, 24.323], [3.064, 10.088, 23.897], [7.021, 4.838, 24.277], [6.236, 6.639, 18.548], [9.465, 8.34, 24.32], [7.064, 10.091, 22.317], [8.398, 8.348, 19.748], [0.4, 1.338, 22.791], [3.542, 3.168, 18.721], [5.657, 4.837, 22.798], [7.722, 8.218, 17.12], [3.067, 3.087, 23.895], [1.769, 4.843, 24.273], [0.706, 4.987, 20.586], [7.07, 6.582, 22.315], [4.197, 0.117, 14.509], [4.587, 8.306, 18.926], [4.54, 3.088, 22.504], [4.538, 10.09, 22.512], [9.791, 6.591, 22.507], [1.768, 1.338, 24.263], [9.464, 4.843, 24.324], [1.998, 10.001, 20.21], [9.863, 1.456, 16.944], [8.32, 6.588, 23.9], [5.655, 1.34, 22.802], [9.462, 1.334, 24.319], [8.318, 3.089, 23.905], [5.495, 4.948, 16.962], [1.814, 3.092, 22.311], [2.094, 3.185, 20.229], [4.552, 1.357, 18.903], [7.07, 3.088, 22.319], [3.178, 4.89, 20.468], [9.79, 3.092, 22.515], [0.592, 1.086, 20.665], [7.128, 10.057, 20.224], [9.784, 10.088, 22.502], [7.023, 8.337, 24.269], [10.04, 1.284, 18.966], [1.814, 10.085, 22.31], [1.819, 6.587, 22.31], [7.308, 6.527, 20.286], [9.681, 8.094, 18.18], [4.209, 1.342, 24.323], [4.688, 4.87, 19.019], [3.066, 6.587, 23.898], [3.234, 8.362, 20.47], [0.676, 10.458, 16.215], [2.057, 6.685, 20.247], [0.387, 3.056, 19.047], [0.504, 10.02, 18.376], [8.317, 0.95, 19.624], [0.405, 4.842, 22.796], [7.842, 4.266, 16.508], [1.771, 8.34, 24.267], [5.685, 0.935, 20.515], [0.727, 8.412, 20.694], [8.318, 10.087, 23.899], [7.021, 1.342, 24.278], [10.264, 4.987, 18.728], [3.045, 1.355, 20.321], [4.211, 4.834, 24.318], [0.404, 8.341, 22.792], [5.653, 8.339, 22.799], [6.206, 10.002, 18.24], [5.883, 8.338, 20.574], [5.838, 5.099, 20.616], [4.759, 1.658, 16.708], [6.918, 6.635, 15.105], [8.563, 5.193, 19.752], [7.201, 6.09, 16.824], [9.093, 6.253, 17.437], [3.499, 10.042, 18.624], [9.496, 7.774, 13.918], [6.068, 2.886, 18.46], [10.515, 3.484, 15.249], [3.573, 6.593, 18.688], [10.418, 4.653, 12.441], [6.21, 3.128, 16.607], [9.184, 2.154, 15.14], [1.018, 5.907, 15.056], [7.388, 8.256, 13.778], [2.631, 3.745, 15.154], [8.578, 2.997, 13.464], [7.433, 1.849, 15.798], [0.632, 7.667, 14.68], [10.025, 0.581, 14.614], [1.764, 7.989, 13.046], [2.132, 1.244, 15.964], [3.705, 1.74, 15.078], [3.996, 4.695, 13.897], [4.052, 8.47, 14.752], [4.998, 8.346, 16.803], [1.2, 4.652, 17.29], [6.593, 9.576, 15.247], [5.126, 3.343, 14.862]]}, "run_times": ["melt and quench of 2 cells with the learned potential PET-MAD, 64 runs (170 atoms): 2,291 to 6,774 s each on 4 vCPUs (AMD EPYC, Intel Xeon).", "r²SCAN relaxation, 128 runs (170 atoms): 118 to 1,296 s each on 16 vCPUs (AMD EPYC, Intel Xeon).", "HSE06 single point, 4 runs (170 atoms): 442 to 1,157 s each on 16 vCPUs (AMD EPYC)."]}